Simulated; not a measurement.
{"formula": "HgNiCoF6", "space_group": "P-31c", "property": "relaxed structure and formation energy", "method": {"name": "r²SCAN+U (U = 2.4 eV on Ni and 2.3 eV on Co)", "program": "dft", "known_error": "On oxides and halides with a U in our tests, it missed measured formation enthalpies by 0.03 eV per atom and volumes by 1% on average. Its competing phases and elements may have used any of our builds. Put on one zero, their energies agreed within 0.13 meV per atom in nine of ten, but about one magnetic run in fifty ended in another state."}, "notes": ["A learned potential took the relaxation's first steps, and DFT finished it. No distortion of lower symmetry was looked for, except any that an order of spins or orbitals brings, so the crystal may be unstable against one.", "The values with spin–orbit coupling rest on a further run, with no atom moved and the spins started along c. All the others leave it out.", "The hull is built from a list of measured and predicted phases of these elements, in the same method. Most of those were relaxed by a learned potential and then loosely by DFT, which in a few left the potential's cell as it was.", "The energies of the metals with a U, and of O₂, F₂ and Cl₂, each have a shift that is fitted to measured formation enthalpies.", "In our tests on fluorides of Cr and Co, the method favoured the metal's higher valence by about 0.2 eV per metal atom, which bears on the energy above the hull.", "Our list of phases has no other structure of this formula, so none was compared.", "In our tests on five chlorides and bromides, the gap in r²SCAN with a U was up to 1.5 eV too narrow. We have tested no fluoride, whose gap may be several eV too narrow.", "r²SCAN+U can choose the wrong magnetic order, or give one to a crystal that really has none."], "caution": "Some of these results are doubtful; see the notes after them.", "values": {"formation_energy_eV_per_atom": -2.074, "energy_above_hull_meV_per_atom": 26, "band_gap_eV": 1.76, "gap_is_direct": false, "least_direct_gap_eV": 1.78, "density_g_per_cm3": 6.08, "volume_Å3_per_atom": 13.12, "magnetic_order": "ferrimagnetic", "kind_of_order_is_decided_in_this_method": false, "net_moment_μB_per_formula_unit": 1.0, "formation_energy_with_spin_orbit_eV_per_atom": -2.065, "band_gap_with_spin_orbit_eV": 1.75, "dimensions_of_bonding": 3, "is_polar": false, "nearest_neighbours_Å": {"Ni–F": 2.01, "Co–F": 2.04, "Hg–F": 2.32}, "neighbours": {"Hg": "6 F at 2.32 Å [HgF₆ octahedron]", "Ni": "6 F at 2.01 Å [NiF₆ octahedron, angles 82 to 94°]", "Co": "6 F at 2.04 Å [CoF₆ octahedron, angles 81 to 95°]", "F": "1 Ni at 2.01 Å, 1 Co at 2.04 Å (Ni–F–Co 99°) and 1 Hg at 2.32 Å"}, "shortest_distances_of_other_pairs_Å": {"Ni–Co": 3.06, "Hg–Ni": 3.9, "Hg–Co": 3.9}, "lowest_mixture_of_other_formulas": [{"formula": "CoF2", "space_group": "P4_2/mnm", "share_of_atoms": 0.333, "formation_energy_eV_per_atom": -2.363, "structure_is_from": "the Materials Project"}, {"formula": "HgF2", "space_group": "Fm-3m", "share_of_atoms": 0.333, "formation_energy_eV_per_atom": -1.628, "structure_is_from": "the Materials Project"}, {"formula": "NiF2", "space_group": "P4_2/mnm", "share_of_atoms": 0.333, "formation_energy_eV_per_atom": -2.309, "structure_is_from": "the Materials Project"}], "energy_above_that_mixture_meV_per_atom": 26}, "structure": {"cell": {"a": 5.308, "c": 9.676}, "sites": [["Hg", "2b", 0, 0, 0], ["Ni", "2c", "1/3", "2/3", 0.25], ["Co", "2d", "2/3", "1/3", 0.25], ["F", "12i", 0.0048, 0.3584, 0.1389]], "relaxed_in": "r²SCAN+U (U = 2.4 eV on Ni and 2.3 eV on Co)", "before_relaxation": {"source": "a calculated one from the Alexandria database", "space_group": "P-31c", "cell": {"a": 5.372, "c": 9.815}, "sites": [["Hg", "2b", 0, 0, 0], ["Ni", "2c", "1/3", "2/3", 0.25], ["Co", "2d", "2/3", "1/3", 0.25], ["F", "12i", 0.0038, 0.3595, 0.1392]]}}, "notes_on_the_results": {"notes": ["Through its 6 F, Hg shares corners with 6 Ni and 6 Co. Through its 6 F, Ni shares edges with 3 Co, and corners with 6 Hg. Through its 6 F, Co shares edges with 3 Ni, and corners with 6 Hg.", "The formation energy is relative to solid Hg, Ni's fitted energy, Co's fitted energy and F₂'s fitted energy.", "The magnetic order is undecided, since the lowest states are too close to rank with confidence.", "The gap depends on the order: in r²SCAN+U and on the same k-points, another state, with opposed spins and no net moment, has a gap that is 0.05 eV wider.", "Occupations of the d shells' natural orbitals, out of 1 for each spin, with U = 2.3 eV on Co and 2.4 eV on Ni: Ni, majority 1.00 × 5 and minority 1.00 × 3, 0.10 × 2; Co, majority 1.00 × 3, 0.99 × 2 and minority 1.00 × 2, 0.09 × 2, 0.03.", "The electrons with a U may settle in several states, and this is the lowest that a search found in this cell.", "The band gap runs from the top of the valence bands at Γ in the minority spin to the bottom of the conduction bands at Γ in the other. The least direct gap within one spin lies at Γ."]}, "run_times": {"relaxation_and_ground_state": ["The learned potential PET-OMat, first guess at the structure, which DFT may not use (18 atoms): 11 s on 4 vCPUs (Intel Xeon).", "r²SCAN+U single point, 14 runs (18 atoms): from 12 s (48 k-points, light settings) to 26 s (96 k-points, spin-polarised, light settings) on 4 vCPUs (Intel Xeon), summing to 4.8 min.", "r²SCAN+U single point, 11 runs (spin-polarised): from 8 s (36 atoms, 50 k-points, light settings) to 30 s (36 atoms, 48 k-points, light settings) on 16 vCPUs, summing to 2.9 min.", "r²SCAN+U search for the lowest filling of the orbitals, 2 runs (18 atoms, 12 k-points, spin-polarised, light settings): 18 to 75 s each on 4 vCPUs (Intel Xeon).", "r²SCAN+U relaxation (18 atoms, 48 k-points, spin-polarised, 6 steps): 16 s on 16 vCPUs (Intel Xeon).", "r²SCAN+U single point with band energies, 2 runs (18 atoms, 196 k-points, spin-polarised): 13 s (bands at 3 k-points) and 17 s (bands at 51 k-points) on 16 vCPUs (Intel Xeon).", "r²SCAN+U single point with band energies (18 atoms, 32 k-points, bands at 10 k-points, spin-polarised): 20 s on 4 vCPUs (Intel Xeon).", "r²SCAN+U+SOC single point with band energies (18 atoms, 32 k-points, bands at 10 k-points): 17 s on 16 vCPUs (Intel Xeon).", "Together these used 90 vCPU-minutes."]}}